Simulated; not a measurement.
{"formula": "Li2AgPuCl8", "space_group": "P-1", "property": "Bader charges", "method": {"name": "r²SCAN+U (U = 1 eV on Pu), with Bader's analysis of the density", "program": "our DFT code", "known_error": "In our tests on over 100 crystals, our DFT code's and VASP's mean charges of an element differed by 0.01 e in the median, and by about 0.3 e at most, in perchlorates, where our DFT code's match a calculation with all the electrons."}, "notes": ["Sites are numbered by element in the order of the structure's list, and are given only where an element's atoms differ by 0.05 e or more.", "A Bader charge is not an oxidation state: in a salt it's usually smaller, and in an alloy it also counts how the atoms share the space.", "Our own script averages the atoms' charges, and gives any maximum of the density on a bond between two like atoms of a non-metal or metalloid to those atoms.", "The values leave out spin–orbit coupling.", "The remaining notes are on the crystal's structure and ground state.", "r²SCAN+U can choose the wrong magnetic order, or give one to a crystal that really has none."], "caution": "The crystal's structure or ground state is in some doubt; see the notes after the results.", "structure": {"cell": {"a": 6.234, "b": 6.518, "c": 7.628, "alpha": 86.98, "beta": 87.78, "gamma": 79.84}, "sites": [["Li", "2i", 0.4612, 0.4562, 0.2398], ["Ag", "1a", 0, 0, 0], ["Pu", "1b", 0, 0, 0.5], ["Cl", "2i", 0.1953, 0.1573, 0.7502], ["Cl", "2i", 0.2465, 0.1702, 0.2759], ["Cl", "2i", 0.2697, 0.6487, 0.5088], ["Cl", "2i", 0.2884, 0.6849, 0.0017]], "relaxed_in": "r²SCAN+U (U = 1 eV on Pu)", "starting_structure": "a calculated one from the Alexandria database"}, "values": {"mean_charges_e": {"Li": 0.92, "Ag": 0.84, "Pu": 2.3, "Cl": -0.62}, "charges_of_unlike_sites_e": {"Cl1": -0.52, "Cl2": -0.65, "Cl3": -0.68, "Cl4": -0.64}, "mean_basin_volumes_Å3": {"Li": 3.9, "Ag": 17.5, "Pu": 17.9, "Cl": 32.4}}, "ground_state": {"method": "r²SCAN+U", "program": "our DFT code", "energy_above_hull_meV_per_atom": 32, "magnetic_order": "antiferromagnetic"}, "notes_on_the_results": {"notes": ["The remaining notes are on the crystal's structure and ground state.", "The ground state's moments on plutonium are the spins alone, without the orbital moments that spin–orbit coupling brings. The real moments on plutonium, and their order, may be quite different, or they may vanish.", "The crystal has moments on Ag, which has no U, and in our tests on such compounds the gap in r²SCAN+U was typically a third of HSE06's."]}, "run_times": {"this_property": ["Our DFT code, r²SCAN+U single point with Bader charges (24 atoms, 72 k-points, spin-polarised): 81 s on 16 vCPUs (Intel Xeon)."]}}